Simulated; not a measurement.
{"formula": "PbBi2S4", "space_group": "Pnma", "property": "phonon spectrum", "method": {"name": "harmonic phonons by finite displacements in r²SCAN+rVV10", "program": "The DFT code for the forces and phonopy 4.13 for the interpolation, with our own scripts for the force constants and sums", "known_error": "In our tests of r²SCAN on insulators without moments, the highest optical frequency at Γ, without any longitudinal shift, was typically 1.3% from the measured one (91 crystals) and the entropy at 298 K 1.2% (62), with nine in ten within about 6 and 4%, but one soft polar mode was 30% too low."}, "notes": ["The force constants are from frozen waves at 8 distinct wavevectors, on a superlattice that is at least 8 Å across.", "The LO–TO splitting is from Born charges and ε∞ found by perturbation theory with r²SCAN.", "The optical frequencies at Γ are without the shift of the longitudinal modes.", "On a superlattice under 10 Å across the displacements may be off by 5% or more, since it has few of the long waves on which they rest.", "The sums over the modes are given whether or not the crystal survives to each temperature, and leave out anharmonicity and thermal expansion.", "An instability between the calculated wavevectors could be missed, as could a weak one to a uniform strain.", "The Debye temperature is that of a Debye spectrum with the same mean frequency, and can lie far from the usual one, which rests on the sound waves.", "The dispersion's lines are in the reciprocal axes of the conventional cell, and run from Γ up to the wave that doubles the primitive cell. A point with * is interpolated, which is least sure for the lowest branches, and can make a real mode imaginary. At ζ = 0 the longitudinal modes have their shift for that direction. On a superlattice under 10 Å across, a low mode with * can be off by half or more, as one was in our test of HfVGe.", "Wavevectors q are in the reciprocal axes of the conventional cell.", "The vibrations are calculated without spin–orbit coupling, which can shift them with such heavy atoms.", "The remaining notes are on the crystal's structure and ground state.", "The ground state's band edges weren't searched for again with spin–orbit coupling, so its gap with that may be too wide. The ground state's two gaps alone don't show whether spin–orbit coupling has inverted the bands.", "Without spin–orbit coupling, the gap in r²SCAN+rVV10 of a compound of Pb, Bi or Po can be far wider than the real one, as it is in PbTe and Bi₂Te₃.", "With spin–orbit coupling a gap in r²SCAN+rVV10 is usually too narrow, unless the bands are inverted, so it needn't be nearer the real one than the gap without."], "structure": {"cell": {"a": 11.846, "b": 4.062, "c": 14.552}, "sites": [["Pb", "4c", 0.2426, 0.25, 0.1532], ["Bi", "4c", 0.0699, 0.25, 0.8924], ["Bi", "4c", 0.0943, 0.25, 0.3978], ["S", "4c", 0.0146, 0.25, 0.2139], ["S", "4c", 0.0587, 0.25, 0.5904], ["S", "4c", 0.2653, 0.25, 0.8006], ["S", "4c", 0.3433, 0.25, 0.5148]], "relaxed_in": "r²SCAN+rVV10", "starting_structure": "a measured one from the Crystallography Open Database"}, "values": {"has_imaginary_modes": false, "highest_frequency_cm-1": 299, "optical_frequencies_at_gamma_cm-1": [25, 26, 28, 29, 29, 29, 32, 38, 39, 40, 41, 43, 44, 45, 45, 45, 48, 48, 50, 51, 63, 65, 65, 73, 75, 77, 82, 88, 89, 90, 91, 100, 105, 106, 116, 117, 119, 121, 125, 126, 131, 134, 136, 146, 151, 152, 155, 157, 159, 162, 166, 177, 186, 186, 189, 202, 202, 208, 219, 220, 222, 223, 227, 227, 229, 229, 230, 235, 235, 235, 238, 250, 250, 251, 258, 269, 271, 291, 294, 295, 297], "highest_longitudinal_frequency_at_gamma_cm-1": 299, "frequencies_at_zone_boundary_cm-1": {"q = (0, 0, 1/2)": [15, 15, 21, 21, 30, 30, 32, 32, 34, 34, 40, 40, 41, 41, 43, 43, 44, 44, 47, 47, 50, 50, 54, 54, 59, 59, 77, 77, 84, 84, 90, 90, 93, 93, 107, 107, 109, 109, 123, 123, 130, 130, 133, 133, 147, 147, 150, 150, 154, 154, 160, 160, 172, 172, 183, 183, 189, 189, 205, 205, 220, 220, 221, 221, 227, 227, 230, 230, 230, 230, 238, 238, 242, 242, 249, 249, 254, 254, 279, 279, 291, 291, 298, 298], "q = (1/2, 0, 0)": [19, 19, 22, 22, 29, 29, 29, 29, 36, 36, 39, 39, 42, 42, 44, 44, 47, 47, 48, 48, 51, 51, 56, 56, 57, 57, 73, 73, 81, 81, 86, 86, 93, 93, 102, 102, 112, 112, 125, 125, 130, 130, 131, 131, 146, 146, 148, 148, 153, 153, 159, 159, 171, 171, 178, 178, 197, 197, 205, 205, 220, 220, 220, 220, 222, 222, 227, 227, 230, 230, 230, 230, 245, 245, 250, 250, 262, 262, 273, 273, 292, 292, 298, 298], "q = (1/2, 0, 1/2)": [25, 25, 26, 26, 27, 27, 28, 28, 38, 38, 41, 41, 41, 41, 42, 42, 47, 47, 50, 50, 51, 51, 53, 53, 62, 62, 65, 65, 83, 83, 84, 84, 96, 96, 104, 104, 110, 110, 124, 124, 132, 132, 133, 133, 146, 146, 151, 151, 159, 159, 168, 168, 170, 170, 180, 180, 183, 183, 206, 206, 220, 220, 220, 220, 225, 225, 227, 227, 228, 228, 230, 230, 246, 246, 248, 248, 263, 263, 276, 276, 292, 292, 297, 297], "q = (0, 1/2, 1/2)": [34, 34, 38, 38, 39, 39, 41, 41, 48, 48, 48, 48, 50, 50, 51, 51, 52, 52, 53, 53, 56, 56, 64, 64, 67, 67, 83, 83, 91, 91, 93, 93, 104, 104, 109, 109, 116, 116, 124, 124, 136, 136, 140, 140, 146, 146, 148, 148, 156, 156, 169, 169, 179, 179, 185, 185, 186, 186, 197, 197, 202, 202, 209, 209, 212, 212, 214, 214, 228, 228, 234, 234, 239, 239, 247, 247, 254, 254, 262, 262, 266, 266, 273, 273], "q = (0, 1/2, 0)": [35, 35, 38, 38, 40, 40, 42, 42, 47, 47, 48, 48, 48, 48, 50, 50, 52, 52, 56, 56, 58, 58, 63, 63, 70, 70, 81, 81, 89, 89, 97, 97, 104, 104, 107, 107, 121, 121, 129, 129, 135, 135, 138, 138, 148, 148, 152, 152, 153, 153, 164, 164, 176, 176, 181, 181, 184, 184, 194, 194, 200, 200, 210, 210, 213, 213, 222, 222, 227, 227, 233, 233, 239, 239, 247, 247, 254, 254, 262, 262, 269, 269, 270, 270], "q = (1/2, 1/2, 1/2)": [36, 36, 36, 36, 40, 40, 40, 40, 47, 47, 47, 47, 49, 49, 49, 49, 54, 54, 54, 54, 59, 59, 59, 59, 75, 75, 75, 75, 97, 97, 97, 97, 105, 105, 105, 105, 124, 124, 124, 124, 136, 136, 136, 136, 147, 147, 147, 147, 164, 164, 164, 164, 184, 184, 184, 184, 190, 190, 190, 190, 203, 203, 203, 203, 215, 215, 215, 215, 233, 233, 233, 233, 238, 238, 238, 238, 262, 262, 262, 262, 268, 268, 268, 268], "q = (1/2, 1/2, 0)": [37, 37, 37, 37, 41, 41, 41, 41, 48, 48, 48, 48, 49, 49, 49, 49, 52, 52, 52, 52, 64, 64, 64, 64, 72, 72, 72, 72, 98, 98, 98, 98, 106, 106, 106, 106, 119, 119, 119, 119, 140, 140, 140, 140, 152, 152, 152, 152, 162, 162, 162, 162, 176, 176, 176, 176, 191, 191, 191, 191, 203, 203, 203, 203, 218, 218, 218, 218, 232, 232, 232, 232, 238, 238, 238, 238, 264, 264, 264, 264, 267, 267, 267, 267]}, "dispersion_cm-1": {"(ζ, 0, 0)": {"ζ = 0": [0, 0, 0, 25, 26, 28, 29, 29, 29, 32, 38, 39, 40, 41, 43, 44, 45, 45, 45, 48, 48, 50, 51, 63, 65, 65, 73, 75, 81, 82, 88, 89, 91, 98, 100, 105, 106, 116, 117, 119, 124, 125, 126, 134, 136, 146, 151, 152, 155, 157, 159, 160, 162, 166, 185, 186, 189, 202, 202, 208, 217, 219, 219, 222, 223, 227, 227, 229, 229, 230, 235, 235, 238, 250, 250, 251, 252, 269, 271, 273, 294, 294, 295, 297], "ζ = 1/4*": [11, 12, 18, 25, 27, 28, 29, 31, 33, 36, 38, 39, 40, 41, 44, 44, 44, 46, 47, 48, 49, 50, 51, 60, 60, 64, 73, 75, 77, 83, 88, 88, 93, 96, 100, 104, 108, 117, 118, 123, 126, 128, 129, 133, 140, 146, 149, 151, 154, 157, 157, 161, 162, 170, 180, 185, 192, 201, 203, 207, 218, 220, 220, 222, 222, 227, 227, 227, 229, 230, 230, 233, 241, 248, 250, 252, 256, 266, 273, 273, 292, 293, 297, 298], "ζ = 1/2": [19, 19, 22, 22, 29, 29, 29, 29, 36, 36, 39, 39, 42, 42, 44, 44, 47, 47, 48, 48, 51, 51, 56, 56, 57, 57, 73, 73, 81, 81, 86, 86, 93, 93, 102, 102, 112, 112, 125, 125, 130, 130, 131, 131, 146, 146, 148, 148, 153, 153, 159, 159, 171, 171, 178, 178, 197, 197, 205, 205, 220, 220, 220, 220, 222, 222, 227, 227, 230, 230, 230, 230, 245, 245, 250, 250, 262, 262, 273, 273, 292, 292, 298, 298]}, "(0, ζ, 0)": {"ζ = 0": [0, 0, 0, 25, 26, 28, 29, 29, 29, 32, 38, 40, 41, 43, 44, 45, 45, 45, 45, 48, 48, 50, 51, 63, 65, 65, 73, 75, 77, 82, 88, 89, 90, 91, 100, 105, 116, 117, 119, 121, 125, 126, 131, 134, 136, 146, 151, 152, 155, 156, 159, 162, 166, 177, 185, 186, 189, 202, 202, 203, 219, 219, 222, 223, 227, 227, 228, 229, 230, 235, 235, 235, 238, 250, 250, 251, 257, 258, 269, 271, 291, 294, 295, 297], "ζ = 1/4*": [22, 25, 26, 28, 30, 37, 38, 39, 41, 44, 45, 45, 48, 51, 53, 55, 58, 58, 59, 62, 65, 66, 73, 76, 77, 79, 80, 82, 83, 83, 85, 90, 90, 95, 98, 100, 122, 123, 126, 128, 148, 151, 155, 159, 163, 168, 170, 170, 170, 176, 178, 180, 181, 183, 184, 188, 188, 190, 190, 191, 197, 198, 198, 204, 206, 211, 220, 221, 222, 227, 230, 232, 233, 237, 238, 240, 245, 256, 258, 263, 268, 276, 276, 278], "ζ = 1/2": [35, 35, 38, 38, 40, 40, 42, 42, 47, 47, 48, 48, 48, 48, 50, 50, 52, 52, 56, 56, 58, 58, 63, 63, 70, 70, 81, 81, 89, 89, 97, 97, 104, 104, 107, 107, 121, 121, 129, 129, 135, 135, 138, 138, 148, 148, 152, 152, 153, 153, 164, 164, 176, 176, 181, 181, 184, 184, 194, 194, 200, 200, 210, 210, 213, 213, 222, 222, 227, 227, 233, 233, 239, 239, 247, 247, 254, 254, 262, 262, 269, 269, 270, 270]}, "(0, 0, ζ)": {"ζ = 0": [0, 0, 0, 25, 26, 28, 29, 29, 32, 32, 38, 39, 40, 41, 43, 44, 45, 45, 48, 48, 49, 50, 51, 63, 65, 68, 75, 77, 82, 85, 88, 90, 91, 94, 100, 105, 106, 116, 119, 121, 125, 126, 131, 133, 134, 146, 151, 152, 155, 157, 157, 162, 166, 177, 185, 186, 189, 199, 202, 208, 219, 219, 222, 223, 227, 227, 229, 229, 229, 235, 235, 235, 238, 245, 250, 250, 251, 258, 271, 280, 291, 294, 297, 299], "ζ = 1/4*": [8, 13, 16, 26, 26, 29, 29, 31, 31, 34, 38, 39, 39, 42, 42, 42, 44, 46, 48, 50, 50, 51, 53, 58, 63, 63, 76, 77, 83, 85, 89, 90, 92, 94, 103, 106, 107, 114, 118, 125, 127, 130, 132, 134, 137, 146, 149, 151, 154, 157, 158, 162, 167, 179, 183, 185, 186, 196, 203, 207, 220, 220, 221, 222, 227, 227, 229, 229, 229, 232, 235, 237, 240, 246, 246, 251, 251, 257, 274, 280, 290, 296, 296, 299], "ζ = 1/2": [15, 15, 21, 21, 30, 30, 32, 32, 34, 34, 40, 40, 41, 41, 43, 43, 44, 44, 47, 47, 50, 50, 54, 54, 59, 59, 77, 77, 84, 84, 90, 90, 93, 93, 107, 107, 109, 109, 123, 123, 130, 130, 133, 133, 147, 147, 150, 150, 154, 154, 160, 160, 172, 172, 183, 183, 189, 189, 205, 205, 220, 220, 221, 221, 227, 227, 230, 230, 230, 230, 238, 238, 242, 242, 249, 249, 254, 254, 279, 279, 291, 291, 298, 298]}}, "density_of_states": {"bin_width_cm-1": 20, "percent_of_modes": [1, 9, 16, 7, 8, 3, 6, 7, 8, 8, 7, 9, 4, 5, 2]}, "mean_frequency_cm-1": 140, "mean_frequency_by_element_cm-1": {"Pb": 55, "Bi": 73, "S": 194}, "debye_temperature_of_the_mean_frequency_K": 268, "widest_gap_cm-1": 0, "zero_point_energy_meV_per_atom": 26.0, "vibrational_free_energy_meV_per_atom": {"50 K": 24, "100 K": 18, "200 K": -8, "298 K": -45, "600 K": -202, "1000 K": -469}, "vibrational_entropy_J_per_K_mol_atoms": {"50 K": 7.7, "100 K": 17.3, "200 K": 31.4, "298 K": 40.7, "600 K": 57.7, "1000 K": 70.3}, "isochoric_heat_capacity_J_per_K_mol_atoms": {"50 K": 10.3, "100 K": 17.5, "200 K": 22.5, "298 K": 23.8, "600 K": 24.6, "1000 K": 24.8}, "isochoric_specific_heat_at_298_K_J_per_g_K": 0.221, "mean_on_site_force_constant_N_per_m": {"Pb": 48, "Bi": 89, "S": 76}, "rms_displacement_along_one_axis_at_298_K_Å": {"Pb": 0.138, "Bi": 0.121, "S": 0.108}, "rms_displacement_along_one_axis_at_0_K_Å": {"Pb": 0.042, "Bi": 0.038, "S": 0.056}, "rms_displacement_by_axis_at_298_K_Å": {"Pb": {"a": 0.141, "b": 0.134, "c": 0.14}, "Bi": {"a": 0.124, "b": 0.103, "c": 0.134}, "S": {"a": 0.119, "b": 0.099, "c": 0.106}}}, "ground_state": {"method": "r²SCAN+rVV10", "program": "dft", "energy_above_hull_meV_per_atom": 0, "magnetic_order": "none"}, "notes_on_the_results": {"notes": ["The zone's boundary is listed only where a wave doubles the cell. The softest mode there has 55% of its kinetic energy on Bi, 28% on Pb and 16% on S, and moves the atoms mostly along a.", "The spectrum has no gap wider than 6 cm⁻¹.", "The remaining notes are on the crystal's structure and ground state.", "An estimate puts this formula's other structure higher. It rests on a stored DFT result in the DFT code's r²SCAN, shifted by a fit to the scale of the DFT code's r²SCAN+rVV10. Only the shift depends on a structure that a learned potential relaxed."]}, "run_times": {"this_property": ["r²SCAN+rVV10 single point, 115 runs: from 24 s (28 atoms, 48 k-points) to 5.8 min (56 atoms, 24 k-points) on 16 vCPUs, summing to 3.9 h.", "r²SCAN DFPT permittivity and Born charges with their ground state (28 atoms, 40 k-points, further k-points of its own for the field's response): 9.5 min on 4 vCPUs (Intel Xeon 6975P-C).", "phonopy, phonon spectrum and thermal properties from given force constants (28 atoms): 5 s on 4 vCPUs (AMD EPYC).", "phonopy, phonon density of states from given force constants (28 atoms): 3 s on 4 vCPUs (AMD EPYC).", "phonopy, phonon dispersion from given force constants (28 atoms): 3 s on 4 vCPUs (AMD EPYC).", "Together these used 62 vCPU-hours."]}}